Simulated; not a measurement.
{"formula": "Ba4SbAsBr2", "space_group": "P2/m", "property": "band gap", "method": {"name": "HSE06, without phonons or spin–orbit coupling, but for the values that name the coupling", "program": "dft", "known_error": "In our tests on 150 semiconductors to which it gave 1 to 4 eV, HSE06 missed the measured gap by 0.3 eV on average, and was up to about 1 eV too narrow in ionic ones."}, "notes": ["The change that spin–orbit coupling makes to the gap is from HSE06 made self-consistent with it.", "In our tests on 16 gaps under 4 eV, HSE06 with the coupling was 0.2 eV narrower than measured on average, and it can be 1 eV narrower in an ionic crystal."], "structure": {"cell": {"a": 8.23, "b": 4.877, "c": 8.463, "beta": 110.06}, "sites": [["Ba", "2m", 0.2254, 0, 0.7335], ["Ba", "2n", 0.2296, 0.5, 0.253], ["Sb", "1a", 0, 0, 0], ["As", "1f", 0, 0.5, 0.5], ["Br", "1e", 0.5, 0.5, 0], ["Br", "1g", 0.5, 0, 0.5]], "relaxed_in": "r²SCAN+rVV10", "starting_structure": "a calculated one from the Alexandria database"}, "values": {"band_gap_eV": 1.44, "gap_type": "direct", "valence_top_at": "Γ", "conduction_bottom_at": "Γ", "least_direct_gap_eV": 1.44, "band_gap_with_spin_orbit_eV": 1.35, "least_direct_gap_with_spin_orbit_eV": 1.35}, "ground_state": {"method": "r²SCAN+rVV10", "program": "dft", "energy_above_hull_meV_per_atom": 23, "band_gap_eV": 1.07, "band_gap_with_spin_orbit_eV": 0.99, "magnetic_order": "none"}, "run_times": {"this_property": ["HSE06 single point with band energies (8 atoms, 54 k-points, bands at 8 k-points): 30 s on 16 vCPUs (Intel Xeon).", "HSE06 single point (8 atoms, 12 k-points): 7 s on 16 vCPUs (Intel Xeon).", "HSE06+SOC single point (8 atoms, 12 k-points): 39 s on 16 vCPUs (Intel Xeon).", "Together these used 20 vCPU-minutes."]}}